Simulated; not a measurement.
{"formula": "Sr3WO6", "space_group": "P2_1/c", "property": "surface energy and band edges", "of": {"face": "(1 0 -1)", "termination": "O, with O at 0.38 Å, O at 0.75 Å and Sr at 1.26 Å beneath it as cut"}, "method": {"name": "r²SCAN on a slab, with HSE06 for the band edges that are marked so", "program": "dft", "known_error": "In our tests on ten faces, ionisation energies were on average 0.4 eV off in HSE06 and 0.8 in r²SCAN, and up to 1.1 and 1.7 too low (MgO), and seven faces' affinities 0.3 and 0.4 eV off on average, and up to 0.9 and 1.2; the surface energy is untested."}, "notes": ["The band edges are the crystal's own, and leave out the face's states in the gap.", "The cut breaks 15.8 Sr–O (2.48 to 2.84 Å) and 3.9 W–O (1.92 Å) bonds per nm², for the two new faces together.", "The slab is bare and stoichiometric. A learned potential (PET-OMat) chose its cut and starting positions, from which r²SCAN relaxed it, with its middle held. A reconstruction may have been missed.", "The values leave out spin–orbit coupling.", "The remaining notes are on the crystal's structure and ground state.", "In a wide-gap oxide of Ti, V, Nb, Ta, Mo or W, the gap in r²SCAN is typically 0 to 15% below the measured edge of absorption, by our tests."], "caution": "Some of these results are doubtful; see the notes after them.", "structure": {"cell": {"a": 5.821, "b": 6.07, "c": 10.18, "beta": 124.89}, "sites": [["Sr", "2a", 0, 0, 0], ["Sr", "4e", 0.2314, 0.0519, 0.7454], ["W", "2d", 0.5, 0, 0.5], ["O", "4e", 0.1858, 0.1731, 0.4552], ["O", "4e", 0.2697, 0.7371, 0.4355], ["O", "4e", 0.385, 0.0467, 0.2828]], "relaxed_in": "r²SCAN", "starting_structure": "a calculated one from the Materials Project", "slab": {"atoms": 60, "thickness_A": 17.5, "surface_cell": {"a": 6.07, "b": 8.35, "gamma": 90.0}}}, "values": {"surface_energy_J_per_m2": 1.0, "ionisation_energy_eV": 5.94, "electron_affinity_eV": 2.43, "ionisation_energy_hse06_eV": 6.68, "electron_affinity_hse06_eV": 2.13, "gap_at_face_eV": 2.58, "filled_surface_states_above_valence_top_eV": 0.93, "tensile_surface_stress_averaged_over_directions_N_per_m": 1.8, "outer_atoms_move_out_from_slab_middle_A": {"O": -0.33}}, "ground_state": {"method": "r²SCAN", "program": "dft", "energy_above_hull_meV_per_atom": 6, "magnetic_order": "none"}, "notes_on_the_results": {"notes": ["The surface stress isn't converged with thickness: a thinner slab gives 2.4 N/m.", "The remaining notes are on the crystal's structure and ground state.", "The crystal lies 6 meV per atom above another structure of this formula, one from the Materials Project in space group P1."]}, "run_times": {"this_property": ["The learned potential PET-OMat, first guess at the structure, which DFT may not use (20 atoms): 10 s on 4 vCPUs (AMD EPYC).", "The learned potential PET-OMat, screening and relaxations of candidate slabs, 3 runs (at most 128 atoms): from 3.4 min (1 face) to 21 min (14 faces) on 16 vCPUs (AMD EPYC), summing to 30 min.", "r²SCAN single point, 7 runs (cell with vacuum): from 19 s (40 atoms, 12 k-points) to 38 s (60 atoms, 16 k-points) on 16 vCPUs (AMD EPYC), summing to 3.4 min.", "r²SCAN single point, 3 runs (40 atoms, cell with vacuum): from 34 s to 48 s (both of those: 6 k-points) on 4 vCPUs (AMD EPYC), summing to 2.0 min.", "r²SCAN single point, 4 runs: from 11 s (20 atoms, 48 k-points) to 76 s (40 atoms, 16 k-points, cell with vacuum) on 4 vCPUs, summing to 1.9 min.", "r²SCAN relaxation in a fixed cell (40 atoms, 9 k-points, cell with vacuum, 8 steps): 2.9 min on 4 vCPUs (AMD EPYC 7R13).", "r²SCAN relaxation in a fixed cell, 6 runs (cell with vacuum): from 23 s (40 atoms, 6 k-points, 7 steps) to 58 s (60 atoms, 9 k-points, 10 steps) on 16 vCPUs (AMD EPYC), summing to 3.5 min.", "r²SCAN single point with band energies, 3 runs (60 atoms, cell with vacuum): from 67 s (12 k-points, bands at 16 k-points) to 88 s (16 k-points, bands at 29 k-points) on 16 vCPUs (AMD EPYC), summing to 4.0 min.", "r²SCAN single point with band energies, 2 runs (20 atoms, 24 k-points, bands at 1 k-point): 11 to 12 s each on 4 vCPUs (AMD EPYC).", "HSE06 single point with band energies (20 atoms, 24 k-points, bands at 5 k-points): 28 s on 16 vCPUs (AMD EPYC).", "HSE06 single point, 3 runs (40 atoms, cell with vacuum): from 39 s (4 k-points) to 76 s (6 k-points) on 16 vCPUs (AMD EPYC), summing to 2.9 min.", "Together these used 12 vCPU-hours.", "These runs were for 4 cuts of its faces together."]}}